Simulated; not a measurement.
{"property": "migration barrier of a dopant or an impurity", "host": "BN", "host_structure": "zinc-blende", "guest": "K", "defect": "interstitial K", "charge": 1, "unpaired_electrons": 0, "choice_of_charge": "Only this charge was tried. It needn't be the stable one at a given Fermi level.", "definition": "The highest point of the lowest path that was found on which the guest can travel without end in at least one direction, counted from the defect's lowest form (a form is a relaxed local minimum), at a fixed charge and spin. As for diffusion in equilibrium, the path needn't pass through that form, though a guest that starts there has to get out of it first. The guest may take a host atom's site while that atom stays beside it (within 3.3 Å for the lowest form, unless the path has a lower one, and about 4.7 Å on the way, or 0.3 Å more in the larger cell). It leaves out the energy to form the defect, and any trapping at others.", "method": "Plane-wave PAW DFT in our DFT code, on the host's r²SCAN lattice, with the supercell fixed and all atoms free. Forms were relaxed from many starts and joined by climbing-image elastic bands, in r²SCAN at 420 eV, in 128 sites with one mean-value k-point. The search then went on from its low forms and hops in 432 sites with the Γ point. In all it took 90 relaxations and 61 bands in r²SCAN. r²SCAN's barrier is from single points on the deciding structures, at 520 eV with one mean-value k-point. HSE06's adds to each of those the change from r²SCAN to HSE06 in the 128-site cell, where both relaxed the forms and the bands. HSE06 had no search of its own. The barrier has no spin polarisation. Single points at 420 eV, with the searches' k-points, then tested the lowest form and the highest saddle against r²SCAN's triplet and, if that lay under 2.5 eV above, against a start with opposite spins. Warnings about magnetism can come from those. A charged cell has a uniform background, and no correction, which would nearly cancel in a barrier. There is no zero-point, thermal, spin–orbit or added dispersion term.", "known_errors": "Against measured barriers of interstitials, r²SCAN missed 13 in covalent semiconductors, mostly silicon, by 0.11 eV on average (at worst 0.75 too low); 5 of H, Li and He in TiO₂, SnO₂ and In₂O₃ by 0.42 eV on average (at worst 1.15 too low); and 10 loosely measured ones, most in nitrides, by 0.43 eV on average (at worst 1.15 too low). HSE06 did about as well. None was of a halogen or in HfO₂, ZrO₂ or Al₂O₃, and a measured barrier can include trapping or be along a harder direction. The search can miss a lower form or path. A second one, with other random starts and twice the effort, moved 3 of 97 barriers by over 0.1 eV. VASP, on the same structures, came within 0.02 eV of 18 r²SCAN barriers of closed-shell defects in hosts with a gap, on average, and 0.11 at worst.", "migration_barrier_eV": {"r2SCAN": 1.49, "HSE06": 1.53}, "r2SCAN_barrier_is_for_travel": "in all three dimensions", "directions": {"about": "These are r²SCAN's as relaxed, and those by extent count from form A. Directions and planes are in the conventional cell, and stand for their equivalents, which together may span more dimensions than one path does. All but the lowest had a lighter search, and so are upper bounds.", "r2SCAN_barriers_by_extent_of_travel_eV": {"in all three dimensions": 1.49}}, "path": {"about": "Structures and energies here are r²SCAN's as relaxed, before the final single points, and energies count from form A. A letter stands for all of a form's copies by symmetry, and a hop may be taken either way. Up to five of the lowest forms are listed, with those on the path. Other atoms than those named may lie well off their sites.", "forms": {"A": {"r2SCAN_energy_eV": 0.0, "is": "K 0.7 Å from a site of B, with a displaced B atom 1.6 Å from it. Nearest to the guest are 1 B at 1.61 Å and 1 N at 1.70 Å."}, "B": {"r2SCAN_energy_eV": 0.11, "is": "K 0.4 Å from a site of B, with a displaced B atom 2.2 Å from it. Nearest to the guest are 4 N at 1.95 to 2.13 Å, 1 B at 2.17 Å and 4 B at 2.41 Å."}, "C": {"r2SCAN_energy_eV": 0.92, "is": "K between the sites. Nearest to the guest are 3 N at 1.95 Å, 3 B at 1.95 Å, 4 N at 2.30 to 2.35 Å and 1 B at 2.31 Å."}, "D": {"r2SCAN_energy_eV": 1.08, "is": "K 0.9 Å from a site of N. Nearest to the guest are 1 N at 1.78 Å, 2 B at 1.80 to 1.88 Å and 4 N at 2.14 to 2.19 Å."}, "E": {"r2SCAN_energy_eV": 1.18, "is": "K on a site of B, with a displaced B atom 2.4 Å from it. Nearest to the guest are 4 N at 2.00 to 2.05 Å and 1 B at 2.37 Å."}}, "hops": [{"hop": 1, "between": ["A", "D"], "largest_moves": "K by 0.8 Å and N by 0.6 Å", "r2SCAN_energies_along_it_eV": [0.0, 0.92, 1.49, 1.25, 1.08], "is_the_highest": true}, {"hop": 2, "between": ["A", "B"], "largest_moves": "B by 1.4 Å and K by 0.6 Å", "r2SCAN_energies_along_it_eV": [0.0, 1.05, 0.63, 0.39, 0.11]}], "a_sequence_of_hops_that_repeats": [1, 1, 2, 2], "at_the_highest_saddle": "Nearest to the guest are 2 B at 1.72 to 1.89 Å, 1 N at 1.82 Å and 2 N at 2.06 Å."}, "r2SCAN_as_relaxed_by_sites_in_the_supercell_eV": {"128": 1.39, "432": 1.49, "128, for the larger cell's form and saddle": 1.39}, "structures": {"about": "The cells are the host's r²SCAN ones. The atoms are those within 4.5 Å of the guest, in Å from it, as r²SCAN relaxed them. The saddle needn't lie beside the lowest form.", "space_group": "F-43m (216)", "conventional_cell_ang": [[3.61, 0.0, 0.0], [0.0, 3.61, 0.0], [0.0, 0.0, 3.61]], "supercell_ang": [[0.0, 10.829, 10.829], [10.829, 0.0, 10.829], [10.829, 10.829, 0.0]], "lowest_form": ["K 0.00 0.00 0.00", "B -0.93 0.93 -0.93", "N 0.98 -0.98 0.98", "N 0.41 1.48 -1.48", "N -1.48 1.48 0.41", "N -1.48 -0.41 -1.48", "B 1.57 0.29 1.57", "B 1.57 -1.57 -0.29", "B -0.29 -1.57 1.57", "N 2.28 -0.51 -1.26", "N 2.28 1.26 0.51", "N 0.51 1.26 2.28", "N 0.51 -2.28 -1.26", "N -1.26 -0.51 2.28", "N -1.26 -2.28 0.51", "B 1.37 2.24 -0.42", "B 1.37 0.42 -2.24", "B -0.42 2.24 1.37", "B -0.42 -1.37 -2.24", "B -2.24 0.42 1.37", "B -2.24 -1.37 -0.42", "N 0.48 3.12 0.48", "N 0.48 -0.48 -3.12", "N -3.12 -0.48 0.48", "B 3.21 0.39 -0.39", "B -0.39 0.39 3.21", "B -0.39 -3.21 -0.39", "B -0.45 2.35 -2.35", "B -2.35 2.35 -0.45", "B -2.35 0.45 -2.35", "N 2.45 -2.45 0.53", "N 2.45 -0.54 2.45", "N 0.53 -2.45 2.45", "N -1.36 3.19 -1.36", "N -1.36 1.36 -3.19", "N -3.19 1.36 -1.36", "B 3.29 -1.45 1.45", "B 1.45 -1.45 3.29", "B 1.45 -3.29 1.45", "N 2.29 3.11 -1.31", "N -1.31 3.11 2.29", "N 2.29 1.31 -3.11", "N -3.11 1.31 2.29", "N -1.31 -2.29 -3.11", "N -3.11 -2.29 -1.31", "B -0.43 4.05 -0.43", "B -0.43 0.43 -4.05", "B -4.05 0.43 -0.43", "B 3.20 2.20 1.40", "B 3.20 -1.40 -2.20", "B 1.40 2.20 3.20", "B 1.40 -3.20 -2.20", "B -2.20 -1.40 3.20", "B -2.20 -3.20 1.40", "N 4.12 -0.51 0.51", "N 0.51 -0.51 4.12", "N 0.51 -4.12 0.51", "B 3.20 2.21 -2.21", "B -2.21 2.21 3.20", "B -2.21 -3.20 -2.21", "B 1.40 4.02 1.40", "B 1.40 -1.40 -4.02", "B -4.02 -1.40 1.40", "N 2.29 3.11 2.29", "N 2.29 -2.29 -3.11", "N -3.11 -2.29 2.29", "N 4.10 1.30 -1.30", "N -1.30 1.30 4.10", "N -1.30 -4.10 -1.30"], "highest_saddle": ["K 0.00 0.00 0.00", "B -1.21 1.21 -0.24", "N 0.45 -0.45 1.70", "B 1.33 -1.33 0.26", "N -1.85 -0.09 -0.90", "N 0.09 1.85 -0.90", "B -0.76 -1.09 -1.75", "B 1.09 0.76 -1.75", "N 0.23 -2.06 -0.73", "N 2.06 -0.23 -0.73", "B -0.67 -1.17 2.15", "B 1.17 0.67 2.15", "N -1.66 1.66 1.05", "N 0.17 -0.17 -2.58", "N -1.59 -1.96 1.05", "N 1.96 1.59 1.05", "B -2.57 -1.06 0.15", "B 1.07 2.57 0.15", "B -0.70 -2.91 0.18", "B 2.91 0.70 0.18", "N 2.12 -2.12 1.14", "B -2.53 0.69 1.97", "B -0.69 2.53 1.97", "B -2.67 0.76 -1.78", "B -0.76 2.67 -1.78", "N -1.63 -0.19 2.91", "N 0.20 1.63 2.91", "N -1.67 1.67 -2.62", "B 1.11 -2.93 -1.65", "B 2.93 -1.11 -1.65", "N -3.44 -0.18 1.06", "N 0.18 3.44 1.06", "N -1.63 -1.99 -2.57", "N 1.99 1.63 -2.57", "B -0.74 0.74 -3.49", "N 0.20 -2.13 2.99", "N 2.13 -0.20 2.99", "B -2.61 2.61 0.12", "B 1.11 -2.97 2.04", "B 2.97 -1.11 2.04", "B 1.10 -1.10 -3.47", "N 2.00 -2.00 -2.55", "B -0.71 0.71 3.80", "N -3.48 1.66 -0.78", "N -1.66 3.48 -0.78", "N 0.20 -3.81 1.08", "N 3.81 -0.20 1.08", "N -3.43 -1.99 -0.75", "N 1.99 3.43 -0.75", "B 1.13 -1.13 3.83", "B -2.52 -2.90 -1.64", "B 2.90 2.53 -1.64", "N -1.61 -3.79 -0.74", "N 3.79 1.61 -0.74", "B 2.97 -2.96 0.18", "B -2.51 -2.88 1.97", "B 2.89 2.51 1.97", "N -3.49 -0.18 -2.62", "N 0.18 3.49 -2.62", "N 2.01 -3.82 -0.73", "N 3.82 -2.01 -0.73", "B -4.35 0.73 0.15", "B -0.73 4.35 0.15", "B -2.54 -1.08 -3.48", "B 1.08 2.55 -3.48"]}, "warnings_in_any_run_including_those_set_aside": {"cutoff_below_recommended": "The cutoff of 420 eV is below the recommended 500 eV.", "neb_end_point": "The last end point is at least 0.161 eV higher than another geometry on the same side of the energy maximum, so the barrier from this end point is underestimated.", "lost_moment": "An atom or the cell lost its initial magnetic moment."}, "run_times": ["a first look at one charge, with several r²SCAN relaxations side by side, in our DFT code (129 atoms): 119 s on 16 vCPUs (AMD EPYC).", "a stretch of the search, which is many r²SCAN relaxations and elastic bands, in our DFT code, 2 runs (129 to 433 atoms): 3,267 to 3,293 s each on 16 vCPUs (AMD EPYC).", "r²SCAN single point, in our DFT code, 2 runs (129 atoms): 16 to 17 s each on 16 vCPUs (AMD EPYC).", "r²SCAN single point, at the higher cutoff and on the finer mesh, in our DFT code, 5 runs (433 atoms): 56 to 91 s each on 16 vCPUs (AMD EPYC).", "relaxations in r²SCAN and then in HSE06, in our DFT code, 2 runs (129 atoms): 52 to 59 s each on 16 vCPUs (AMD EPYC).", "elastic bands in r²SCAN and then in HSE06, with their ends' relaxations, in our DFT code, 3 runs (129 atoms): 271 to 301 s each on 16 vCPUs (AMD EPYC).", "HSE06 single point, in our DFT code (129 atoms): 38 s on 16 vCPUs (AMD EPYC).", "r²SCAN single points that test a closed shell against spin-polarised states, in our DFT code (433 atoms): 188 s on 16 vCPUs (AMD EPYC).", "r²SCAN and HSE06 single points that test a closed shell against spin-polarised states, in our DFT code, 2 runs (129 atoms): 108 to 147 s each on 16 vCPUs (AMD EPYC)."]}